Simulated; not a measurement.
{"formula": "TiNi4Ir", "space_group": "C2/m", "property": "magnetic ordering temperature, exchange couplings and magnons", "method": {"name": "r²SCAN linear response, with a classical Monte Carlo", "program": "The DFT code and UppASD 6.0.2"}, "notes": ["The spins are turned slightly, with all the electrons free to relax, and the energy is mapped on E = −Σ J e·e over pairs of unit vectors, so a positive J favours parallel spins.", "The Curie–Weiss temperature is much rougher than an ordering temperature, and can have the wrong sign where couplings compete.", "A coupling's neighbours are the number of such pairs that an atom of its first site has, on average.", "An element's sites are numbered as they come in the structure.", "The values leave out spin–orbit coupling."], "caution": "Some of these results are doubtful; see the notes after them.", "values": {"curie_temperature_K": 53, "mean_field_temperature_K": 73, "curie_weiss_temperature_K": 71, "model_keeps_the_order": true, "magnon_bandwidth_meV": 296, "spin_wave_stiffness_meV_Å2": 323, "exchange_stiffness_pJ_per_m": 1.2, "mean_spins_with_what_they_induce_μB": {"Ni2": 0.22, "Ir": 0.21}, "chief_couplings": [{"pair": "Ni2–Ni2", "distance_Å": 2.51, "neighbours": 2, "J_meV": 0.58}, {"pair": "Ni2–Ni2", "distance_Å": 2.64, "neighbours": 1, "J_meV": -0.51}, {"pair": "Ni2–Ni2", "distance_Å": 4.42, "neighbours": 6, "J_meV": 0.8}, {"pair": "Ni2–Ni2", "distance_Å": 4.42, "neighbours": 4, "J_meV": 0.02}, {"pair": "Ni2–Ni2", "distance_Å": 5.03, "neighbours": 1, "J_meV": -1.28}, {"pair": "Ni2–Ni2", "distance_Å": 5.14, "neighbours": 6, "J_meV": 0.38}, {"pair": "Ni2–Ir", "distance_Å": 2.51, "neighbours": 1, "J_meV": 3.11}, {"pair": "Ni2–Ir", "distance_Å": 2.58, "neighbours": 2, "J_meV": 3.06}, {"pair": "Ir–Ir", "distance_Å": 4.43, "neighbours": 4, "J_meV": 0.66}, {"pair": "Ir–Ir", "distance_Å": 4.43, "neighbours": 2, "J_meV": 0.17}]}, "structure": {"cell": {"a": 4.424, "b": 7.673, "c": 4.397, "beta": 108.63}, "sites": [["Ti", "2a", 0, 0, 0], ["Ni", "4g", 0, 0.3327, 0], ["Ni", "4h", 0, 0.1723, 0.5], ["Ir", "2d", 0, 0.5, 0.5]], "relaxed_in": "r²SCAN", "starting_structure": "a calculated one from the Alexandria database"}, "ground_state": {"method": "r²SCAN", "program": "dft", "energy_above_hull_meV_per_atom": 83, "magnetic_order": "ferromagnetic", "kind_of_order_is_decided_in_this_method": false}, "notes_on_the_results": {"notes": ["No d or f shell in it has a moment of over 0.25 μB, so the model takes the atoms with the largest moments for its spins. Such moments needn't act as rigid spins, so its temperatures may be far off.", "In this calculation it is a metal.", "All of one atom's couplings add up to: Ni2 +16.0, Ir +23.0 meV. The model fades them out between 12 and 24 Å, and each sum is of the faded ones, though the chief couplings are given whole.", "In the model this order is stable against every small turn, so no spiral, canting or other order lies lower.", "Moments this small change their size as they turn, which the model leaves out, so the temperatures may be wrong by a factor of two or more. Couplings that oppose this order cancel 32% of those that favour it. The Monte Carlo's figure is sensitive to errors in that share.", "The magnons are from linear spin-wave theory without anisotropy. Their stiffness is the geometric mean of three principal values that run from 130 to 610 meV Å². The higher magnons would be broadened by the electrons' spin flips. The model holds these small moments at a fixed size, so its magnons may be far off.", "The response is on a k-mesh of 1,331 points, with a smearing of 0.1 eV.", "A metal's distant couplings converge slowly. In our test on 142 metals of up to 16 atoms, by the force theorem, a k-mesh 1.5 times as fine, with the couplings faded out by 36 Å, changed the mean-field temperature by a median 1%. It changed those stiffnesses and magnon speeds that we would give as values by a median 3%, and one in ten by over 14%, and it reversed the order's stability against small turns in 9 of the metals.", "The remaining notes are on the crystal's structure and ground state.", "The magnetic order is undecided, since the lowest states are too close to rank with confidence. DFT often gives a metal weak moments that the real one lacks, so this one's may not be real.", "The moments vanish in a run with spin–orbit coupling, so the magnetic order that is given may exist only without it."]}, "run_times": {"this_property": ["r²SCAN single point (6 atoms, 6×6×6 k-mesh, spin-polarised, light settings): 18 s on 4 vCPUs (Intel Xeon).", "r²SCAN single point with exchange couplings (6 atoms, 11×11×11 k-mesh, spin-polarised): 33 min on 8 vCPUs (Intel Xeon).", "UppASD, classical Heisenberg Monte Carlo temperature scan with the model's ground state and spin waves (3 spins and 3,690 couplings per cell, supercells of some thousands of spins): 6.2 min on 4 vCPUs (AMD EPYC).", "Together these used 4.8 vCPU-hours."]}}